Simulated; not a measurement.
{"formula": "LiMgAl3H12", "space_group": "P2_1/c", "property": "dielectric response", "method": {"name": "r²SCAN perturbation theory, at 0 K", "program": "dft", "known_error": "In our tests against measurements, in r²SCAN, electronic permittivities of main-group and closed-shell compounds were typically 4% too high (65 crystals), and static ones under 20 were 4% off (85, mostly measured at room temperature)."}, "notes": ["The indices and the reflectance, at normal incidence, hold well below the gap and above the vibrations, and the polarisability is by Clausius and Mossotti's relation. A single permittivity is a mean over directions, and the single index and the reflectance follow from the mean electronic permittivity. The principal indices are listed lowest first, and the birefringence is their spread.", "Tensors have x along a and y in the plane of a and b, and a Born tensor is that of the atom at its site's listed position, with a row for each direction of the field. An element's sites are numbered in the structure's order.", "The listed frequencies are harmonic, at Γ and transverse, with each degenerate set given once. Stability away from Γ wasn't calculated.", "The remaining notes are on the crystal's structure and ground state.", "The gap in r²SCAN is typically 20 to 30% too narrow, by our tests."], "structure": {"cell": {"a": 8.278, "b": 8.741, "c": 14.019, "beta": 124.71}, "sites": [["Li", "4e", 0.1305, 0.0281, 0.3806], ["Mg", "4e", 0.3707, 0.0308, 0.1168], ["Al", "4e", 0.0411, 0.7485, 0.0034], ["Al", "4e", 0.2354, 0.1313, 0.8452], ["Al", "4e", 0.4765, 0.6226, 0.8608], ["H", "4e", -0.0014, 0.6253, 0.9072], ["H", "4e", 0.0507, 0.6867, 0.1146], ["H", "4e", 0.0422, 0.0271, 0.7841], ["H", "4e", 0.1261, 0.1204, 0.0623], ["H", "4e", 0.2098, 0.1883, 0.323], ["H", "4e", 0.2452, 0.661, 0.5463], ["H", "4e", 0.2986, 0.073, 0.5461], ["H", "4e", 0.3409, 0.624, 0.9088], ["H", "4e", 0.3609, 0.1039, 0.9856], ["H", "4e", 0.3786, 0.5066, 0.7513], ["H", "4e", 0.3839, 0.0709, 0.8123], ["H", "4e", 0.4786, 0.7123, 0.3078]], "relaxed_in": "r²SCAN", "starting_structure": "a calculated one from the Materials Project"}, "values": {"static_permittivity": 5.87, "electronic_permittivity": 2.8, "ionic_permittivity": 3.07, "refractive_index": 1.67, "principal_refractive_indices": [1.672, 1.675, 1.677], "birefringence": 0.006, "reflectance_below_the_gap": 0.064, "electronic_polarisability_Å3_per_formula_unit": 18.7, "static_permittivity_tensor": [[5.8, 0, 0.1], [0, 6.12, 0], [0.1, 0, 5.7]], "electronic_permittivity_tensor": [[2.81, 0, 0], [0, 2.8, 0], [0, 0, 2.81]], "born_charges_e": [{"site": "Li", "mean": 1.1, "tensor": [[1.09, -0.04, 0.09], [0.06, 1.14, 0.09], [-0.09, 0.12, 1.06]]}, {"site": "Mg", "mean": 1.98, "tensor": [[1.96, 0.1, 0.18], [0.04, 2.06, -0.14], [-0.11, -0.1, 1.93]]}, {"site": "Al1", "mean": 1.78, "tensor": [[1.92, 0.01, 0.05], [0.14, 1.85, 0.05], [0.17, 0.08, 1.56]]}, {"site": "Al2", "mean": 1.76, "tensor": [[1.78, -0.19, -0.22], [-0.17, 1.52, -0.02], [0.02, 0.08, 1.97]]}, {"site": "Al3", "mean": 1.73, "tensor": [[1.58, 0.03, -0.06], [0.17, 1.75, 0.07], [0.08, 0.26, 1.86]]}, {"site": "H1", "mean": -0.69, "tensor": [[-0.65, 0.13, 0.07], [0.13, -0.72, -0.13], [0.05, -0.1, -0.69]]}, {"site": "H2", "mean": -0.66, "tensor": [[-0.72, -0.09, 0.06], [-0.11, -0.64, 0.04], [0.06, 0.02, -0.61]]}, {"site": "H3", "mean": -0.64, "tensor": [[-0.6, -0.04, -0.06], [-0.05, -0.55, -0.1], [-0.06, -0.12, -0.78]]}, {"site": "H4", "mean": -0.73, "tensor": [[-0.82, 0.21, -0.17], [0.21, -0.77, 0.14], [-0.16, 0.13, -0.59]]}, {"site": "H5", "mean": -0.64, "tensor": [[-0.57, -0.09, 0.05], [-0.09, -0.79, 0.04], [0.03, 0.03, -0.57]]}, {"site": "H6", "mean": -0.74, "tensor": [[-0.79, 0.28, -0.14], [0.24, -0.83, 0.13], [-0.14, 0.17, -0.58]]}, {"site": "H7", "mean": -0.67, "tensor": [[-0.67, 0, -0.11], [0.02, -0.59, -0.05], [-0.13, -0.05, -0.76]]}, {"site": "H8", "mean": -0.65, "tensor": [[-0.78, -0.12, 0.02], [-0.13, -0.59, -0.01], [0.03, -0.02, -0.57]]}, {"site": "H9", "mean": -0.74, "tensor": [[-0.59, -0.03, 0.17], [-0.01, -0.59, 0.07], [0.11, 0.08, -1.05]]}, {"site": "H10", "mean": -0.74, "tensor": [[-0.57, 0.05, 0.11], [0.05, -0.66, -0.25], [0.17, -0.25, -0.98]]}, {"site": "H11", "mean": -0.74, "tensor": [[-1.03, 0.23, -0.04], [0.23, -0.6, 0.04], [-0.01, 0.03, -0.58]]}, {"site": "H12", "mean": -0.71, "tensor": [[-0.54, 0.12, -0.02], [0.19, -0.98, 0.03], [-0.02, 0.07, -0.61]]}], "infrared_active_frequencies_cm-1": [74, 79, 84, 98, 104, 115, 122, 127, 133, 135, 144, 153, 162, 165, 186, 207, 222, 224, 227, 248, 252, 259, 261, 281, 283, 291, 303, 303, 311, 333, 342, 353, 364, 395, 403, 412, 418, 475, 489, 512, 526, 554, 556, 578, 587, 654, 657, 671, 681, 691, 699, 699, 706, 725, 730, 737, 743, 747, 750, 785, 790, 793, 802, 805, 818, 852, 855, 867, 883, 884, 887, 905, 907, 956, 960, 1777, 1782, 1805, 1810, 1827, 1829, 1837, 1838, 1845, 1847, 1849, 1858, 1870, 1880, 1900, 1905, 1921, 1926, 1945, 1949, 1959, 1964, 2014, 2021], "permittivity_that_each_adds": [0.01, 0.0, 0.01, 0.03, 0.09, 0.0, 0.0, 0.03, 0.02, 0.0, 0.05, 0.02, 0.01, 0.0, 0.01, 0.0, 0.18, 0.08, 0.0, 0.03, 0.04, 0.05, 0.12, 0.0, 0.08, 0.1, 0.16, 0.03, 0.01, 0.0, 0.04, 0.01, 0.01, 0.0, 0.01, 0.0, 0.0, 0.0, 0.0, 0.04, 0.01, 0.07, 0.01, 0.04, 0.03, 0.36, 0.06, 0.0, 0.07, 0.01, 0.18, 0.01, 0.26, 0.0, 0.02, 0.04, 0.07, 0.0, 0.07, 0.0, 0.02, 0.01, 0.1, 0.01, 0.0, 0.03, 0.01, 0.01, 0.01, 0.01, 0.0, 0.0, 0.01, 0.0, 0.01, 0.0, 0.03, 0.04, 0.01, 0.0, 0.0, 0.0, 0.02, 0.03, 0.04, 0.0, 0.01, 0.02, 0.01, 0.0, 0.0, 0.0, 0.0, 0.0, 0.0, 0.01, 0.0, 0.0, 0.0], "other_optical_frequencies_cm-1": [62, 81, 102, 105, 106, 109, 117, 128, 129, 132, 133, 142, 160, 161, 164, 168, 177, 181, 192, 201, 209, 212, 217, 224, 225, 240, 252, 257, 268, 277, 278, 317, 342, 350, 356, 360, 368, 385, 444, 462, 465, 472, 501, 503, 560, 567, 578, 584, 690, 690, 695, 697, 704, 717, 724, 739, 747, 751, 766, 769, 774, 783, 794, 802, 810, 820, 833, 836, 852, 854, 879, 883, 906, 913, 916, 937, 959, 976, 1785, 1789, 1804, 1816, 1822, 1824, 1828, 1831, 1831, 1840, 1853, 1854, 1860, 1880, 1881, 1894, 1910, 1925, 1949, 1950, 1957, 1959, 2013, 2016], "highest_polar_longitudinal_frequency_cm-1": 2024}, "ground_state": {"method": "r²SCAN", "program": "dft", "energy_above_hull_meV_per_atom": 39, "magnetic_order": "none"}, "notes_on_the_results": {"notes": ["Of the 3.07 that the ions add to the mean permittivity, 0.36 comes from the vibration at 654 cm⁻¹ (kinetic energy 93% H) and 0.26 from that at 706 cm⁻¹ (94% H). The lowest vibration that adds 0.1 or more is at 222 cm⁻¹ (72% Li and 19% Al), and adds 0.18. The polar vibrations' mean frequency, weighted by what each adds and taken over inverse squares, is 302 cm⁻¹. That leaves out those under 104 cm⁻¹, which together add only 0.05.", "The lowest optical vibration's kinetic energy is 60% Al, 18% H and 18% Mg, and the highest one's 98% H.", "The structure's symmetry forbids piezoelectricity."]}, "run_times": {"this_property": ["r²SCAN DFPT Γ-point phonons, permittivity and Born charges with their ground state (68 atoms, 12 k-points, further k-points of its own for the field's response): 3.2 min on 16 vCPUs (Intel Xeon)."]}}